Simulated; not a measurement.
{"formula": "La2Ni2Zn", "space_group": "Cmmm", "property": "electric field gradients and quadrupole couplings", "method": {"name": "r²SCAN", "program": "our DFT code", "known_error": "In our tests on 74 crystals, 83 quadrupole couplings of various elements lay typically 10% from the measured ones, and within 25% four times in five, though small ones can be far off."}, "notes": ["The gradients are for atoms at rest. Vzz is the tensor's principal value of largest size. A coupling is the size of eQVzz/h, for the isotope's tabulated quadrupole moment Q (Stone, IAEA, INDC(NDS)-0833, 2021).", "The gradient at Ni is less sure than the known error says. In our repeats of gradients over 0.3 × 10²¹ V/m² that passed our other checks, our DFT code's and VASP's sizes differed by over a quarter at 17 of 48 sites of Ni and 12 of 44 of Ir, against 4% of all others."], "caution": "Some of these results are doubtful; see the notes after them.", "structure": {"cell": {"a": 3.995, "b": 13.82, "c": 3.876}, "sites": [["La", "4i", 0, 0.1309, 0], ["Ni", "4j", 0, 0.3034, 0.5], ["Zn", "2c", 0.5, 0, 0.5]], "relaxed_in": "r²SCAN", "starting_structure": "a guess, made by putting other elements into another crystal's structure, and relaxing or resizing it with learned potentials"}, "values": {"sites": {"La": {"Vzz_1e21_V_per_m2": 7.78, "asymmetry": 0.7, "Vzz_axis": "along b", "isotope": "139La", "quadrupole_coupling_size_MHz": 38.8, "highest_NQR_line_MHz": 7.88}, "Ni": {"Vzz_1e21_V_per_m2": 5.93, "asymmetry": 0.49, "isotope": "61Ni", "quadrupole_coupling_size_MHz": 23.2, "highest_NQR_line_MHz": 12.1}, "Zn": {"Vzz_1e21_V_per_m2": -5.7, "asymmetry": 0.09, "isotope": "67Zn", "quadrupole_coupling_size_MHz": 16.8, "highest_NQR_line_MHz": 5.03}}}, "ground_state": {"method": "r²SCAN", "program": "our DFT code", "energy_above_hull_meV_per_atom": 7, "magnetic_order": "none"}, "notes_on_the_results": {"notes": ["At Ni and Zn, a coarser mesh of k-points may change the gradient by up to a quarter, or by 0.04 × 10²¹ V/m² where it is small."]}, "run_times": {"this_property": ["Our DFT code, r²SCAN single point with electric field gradients (5 atoms, 3,822 k-points): 20 s on 16 vCPUs (AMD EPYC).", "Our DFT code, r²SCAN single point with electric field gradients (5 atoms, 1,728 k-points): 50 s on 4 vCPUs (Intel Xeon).", "Together these used 8.7 vCPU-minutes."]}}